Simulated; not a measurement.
{"title": "Co-reactant's ligand exchange, on amorphous SiO₂ with 4.1 OH per nm²: first Si(NCO)₄ binds at O–H and loses NCO as HNCO; and in this step H₂O replaces the grafted group's NCO with OH, releasing HNCO", "sort": "co-reactant's ligand exchange", "process": "Steps of this sort occur in a co-reactant's half-cycle of atomic layer deposition. These molecules and this surface are one of many combinations that were calculated for comparison, and need not be a working process.", "equation": "O–Si(NCO)₃* + H₂O → O–Si(NCO)₂(OH)* + HNCO", "notation": "A star marks what is bound to the surface. The atoms before a grafted atom count the surface's hydrogens that its ligands have taken, and it may be bonded to more. NCO is isocyanato.", "surface": "amorphous SiO₂ with 4.1 OH per nm², carrying the product of O–H* + Si(NCO)₄ → O–Si(NCO)₃* + HNCO. Its Si atom is bonded to one O of the face's own", "molecules": ["Si(NCO)₄, tetrakis(isocyanato)silane", "H₂O, water", "HNCO, isocyanic acid"], "series": [{"series": "on several surfaces: first Si(NCO)₄ binds at X–H and loses NCO as HNCO; and in this step H₂O replaces the grafted group's NCO with OH, releasing HNCO", "what_changes": "the surface", "here": "amorphous SiO₂ with 4.1 OH per nm²"}, {"series": "on amorphous SiO₂ with 4.1 OH per nm²: first SiL₄ binds at O–H and loses L as HL; and in this step H₂O replaces the grafted group's L with OH, releasing HL", "what_changes": "the ligand L", "here": "NCO"}], "method": {"slab": "The slab was cut from a glass that the learned potential PET-MAD-S 1.6 quenched from the melt, and that r²SCAN+rVV10 relaxed to zero stress. Its lower part is held, and the cut bonds there are capped with H or OH. That potential chose which silanols to condense, and annealed the top, and r²SCAN+rVV10 then chose among several forms. This is one patch of 1.5 nm² of one glass, whose sites differ from each other and from other patches'. It has strained small rings, and hollows about 5 Å deep. For this record DFT relaxed all but the 34 held atoms of the slab's 110 (Si₃₀C₃H₁₁N₃O₆₃), in a periodic cell of 12.05 by 12.04 Å at 91° (1.45 nm²) that is 27.5 Å high. Any DFT that went into making the slab beforehand, as for its lattice constants, was done in our DFT code, another plane-wave PAW code.", "dft": "Plane-wave PAW DFT in VASP 6.6.1, with a cutoff of 500 eV, the Γ point alone, Gaussian smearing of 0.01 eV and a dipole correction. Each gas is one molecule in a box, at the same cutoff. The PAW datasets are VASP's C_GW_new, H_GW, N_GW_new, O_GW_new and Si, whose projectors are applied in real space on slabs. Structures were converged on r²SCAN+rVV10's own forces, to 0.03 eV/Å unless a doubt says otherwise, by our optimiser, in which a learned potential only chooses the next point. Each energy is then a single point from a fresh start, with its total moment held at a whole number. Where a closed shell on a slab had orbitals that polarise easily, or a narrow gap, a start with opposed moments was tried too, and a triplet if that won, if the gap was narrow or, in r²SCAN+rVV10, if one atom had filled and empty levels close together. A molecule with a small gap was tried at other total moments. Other methods began from r²SCAN+rVV10's moments, and on a slab kept an open shell's total. The lowest state is given, and that search can miss a lower one. The values in HSE06-D3(BJ), rev-vdW-DF2 and RPBE are such single points on r²SCAN+rVV10's structures, and not those methods' own minima or saddles. RPBE has no dispersion term, so can put a state that dispersion binds, as it does a large adsorbed molecule, far too high. Short launches in RPBE start each run, seed its spins, and print the charges of r²SCAN+rVV10's orbitals, which they then hold still. Their energies and forces, of which VASP can warn, aren't used.", "search": "Paths were searched with the potential PET-MAD (PET-MAD-S 1.6, learned from r²SCAN without spin), with D3(BJ) added. From 5 choices of reacting atoms it relaxed 222 poses with the bonds half made, tried to climb from 32 of them to saddles, and drove the bonds from 20 other starts, and found 42 paths, repeats included. The choices were of these sorts: at the grafted Si, with the molecule's hydrogen going straight to the NCO; at the grafted Si, with the molecule's proton passed on by an OH bonded to one Si. A second learned potential made 188 further searches for saddles and relaxed 200 poses of the adsorbed gas. The path that is given began as the second potential's proposal. 9 of the lowest paths were then tried in DFT. The record gives one that runs downhill from the gas if there is one, and otherwise the lowest, preferring those without side reactions. Each saddle has a negative curvature in DFT, and was followed down on both sides. A lower path, or another reaction altogether, may exist. Any barrier between the gas and the path's start wasn't searched for in DFT.", "zero_point_terms": "They are harmonic, from the vibrations of 13 atoms at and around the reacting bonds, with all the others held. Each is for r²SCAN+rVV10's own states, and needn't suit a method whose value is between others. DFT's are from central differences of 0.03 Å, which soften the turning of an X–H, so that a free H₂'s or HF's reads up to about 200i cm⁻¹. "}, "known_errors": ["This sort of step missed our check against measurements. Against 4 measured apparent activation energies, of silanes with silica's OH and of water with Al–CH₃, with zero-point terms added, r²SCAN+rVV10 was off by 0.27 eV on average (31% of their mean size), and too low in 2. On the same structures the error was 0.26 eV (30%) in HSE06-D3(BJ), 0.28 eV (33%) in rev-vdW-DF2, 0.48 eV (56%) in RPBE. Of 5 differences over 0.3 eV between those cases, r²SCAN+rVV10 had the right sign in 3, and was off by 0.45 eV (55%) on average. One reference was measured in supercritical CO₂, and one is our slope through two measured rates. No barrier of a metal precursor, or on a nitride, was checked. As a rough test of energies, one molecule's ligand exchanges in r²SCAN+rVV10 released this share of a whole cycle's measured heat, which includes the film's condensation: 72% for Al₂O₃. These checks, and any counts of repeated searches, are from calculations in our DFT code, another code. On our DFT code's structures for 81 cases, VASP's barriers and energies differed from that code's by a mean 0.016 eV in r²SCAN+rVV10 (1.4% of their mean size), by 0.009 eV or less in HSE06-D3(BJ) and RPBE (under 1%), and by 0.031 eV in rev-vdW-DF2 (3%). In the 38 quickest of 64 cases that were repeated whole, r²SCAN+rVV10's values differed by a median 0.013 eV (1%). But three of those searches ended with another path or site, and had values up to fourfold, or 1.5 eV, apart.", "In 97 random steps of this kind, searched with one potential, a second search with twice the tries found a path more than 0.1 eV lower, or one with no barrier, in 16, where barriers averaged 0.9 eV. Three slower ones hadn't ended, and neither search can find a mechanism that wasn't among its routes.", "In our DFT code, a finer k-mesh moved barriers and reaction energies by under 0.01 eV on average (under 1%), and by 0.17 eV at most.", "Energies are electronic ones, extrapolated to no smearing, with no zero-point, thermal or entropy terms and no spin–orbit coupling. They hold for this slab and coverage, and the slab's size wasn't varied for this case."], "doubts": ["Some of these results are doubtful; see the notes after them."], "reacting_bonds": {"site_and_mechanism": "at the grafted Si, with the molecule's proton passed on by an OH bonded to one Si", "bonds_to_form": ["Si101–O111", "H112–O99", "H100–N104"], "bonds_to_break": ["O111–H112", "O99–H100", "Si101–N104"]}, "outcome": "One saddle was found on the path.", "values": [{"quantity": "barrier", "definition": "The energy of the saddle less that of the adsorbed complex. The path itself starts 0.60 eV above the latter, and no barrier between those two was calculated.", "eV": {"r²SCAN+rVV10": 0.8, "HSE06-D3(BJ)": 0.93, "rev-vdW-DF2": 0.76, "RPBE": 1.06}, "agreement": "The slab's 3 methods with dispersion span 0.17 eV, or 21% of r²SCAN+rVV10's value.", "zero_point_term_to_add_eV": {"r²SCAN+rVV10": -0.14}}, {"quantity": "saddle's energy from the gas", "definition": "The energy of the saddle less that of the reactants apart. It's negative where the saddle lies below the gas's level.", "eV": {"r²SCAN+rVV10": 0.23, "HSE06-D3(BJ)": 0.43, "rev-vdW-DF2": 0.25, "RPBE": 0.91}, "agreement": "The slab's 3 methods with dispersion agree on the sign, and span 0.20 eV, or 87% of r²SCAN+rVV10's value. RPBE, without dispersion, has the same sign as r²SCAN+rVV10.", "zero_point_term_to_add_eV": {"r²SCAN+rVV10": -0.05}}, {"quantity": "reverse barrier", "definition": "The energy of the saddle less that of the path's end.", "eV": {"r²SCAN+rVV10": 1.17, "HSE06-D3(BJ)": 1.26, "rev-vdW-DF2": 1.18, "RPBE": 1.56}, "agreement": "The slab's 3 methods with dispersion span 0.09 eV, or 8% of r²SCAN+rVV10's value.", "zero_point_term_to_add_eV": {"r²SCAN+rVV10": -0.14}}, {"quantity": "adsorption energy", "definition": "The energy of the adsorbed complex less that of the reactants apart. It's negative where the gas binds, before it reacts. Only places near the reacting sites were searched.", "eV": {"r²SCAN+rVV10": -0.58, "HSE06-D3(BJ)": -0.5, "rev-vdW-DF2": -0.51, "RPBE": -0.15}, "agreement": "The slab's 3 methods with dispersion agree on the sign, and span 0.08 eV, or 14% of r²SCAN+rVV10's value. RPBE, without dispersion, has the same sign as r²SCAN+rVV10.", "zero_point_term_to_add_eV": {"r²SCAN+rVV10": 0.09}}, {"quantity": "reaction energy", "definition": "The energy of the products apart less that of the reactants apart. It's negative where the step releases energy. The surface after was relaxed from this path's end, and may not be in its lowest form.", "eV": {"r²SCAN+rVV10": -0.22, "HSE06-D3(BJ)": -0.09, "rev-vdW-DF2": -0.23, "RPBE": -0.44}, "agreement": "The slab's 3 methods with dispersion agree on the sign, and span 0.14 eV, or 64% of r²SCAN+rVV10's value. RPBE, without dispersion, has the same sign as r²SCAN+rVV10.", "zero_point_term_to_add_eV": {"r²SCAN+rVV10": 0.03}}, {"quantity": "reaction energy before anything leaves", "definition": "The energy of the path's end less that of the reactants apart.", "eV": {"r²SCAN+rVV10": -0.94, "HSE06-D3(BJ)": -0.83, "rev-vdW-DF2": -0.93, "RPBE": -0.65}, "agreement": "The slab's 3 methods with dispersion agree on the sign, and span 0.11 eV, or 12% of r²SCAN+rVV10's value. RPBE, without dispersion, has the same sign as r²SCAN+rVV10.", "zero_point_term_to_add_eV": {"r²SCAN+rVV10": 0.09}}, {"quantity": "desorption energy of what leaves", "definition": "The energy of the products apart less that of the path's end. It includes the surface's relaxation afterwards, and no barrier to it was searched for.", "eV": {"r²SCAN+rVV10": 0.71, "HSE06-D3(BJ)": 0.75, "rev-vdW-DF2": 0.7, "RPBE": 0.22}, "agreement": "The slab's 3 methods with dispersion agree on the sign, and span 0.05 eV, or 7% of r²SCAN+rVV10's value. RPBE, without dispersion, has the same sign as r²SCAN+rVV10.", "zero_point_term_to_add_eV": {"r²SCAN+rVV10": -0.05}}], "rate_constants": {"about": "log₁₀ of rates in s⁻¹ over one saddle at one site, by harmonic transition-state theory. Each takes its method's energies, and r²SCAN+rVV10's quantum vibrations of the atoms that the zero-point terms cover, with those under 50 cm⁻¹ raised to that. The spread is that of the methods with dispersion. It isn't the whole error, since tunnelling, other paths, anharmonic motion and the other atoms' entropy are left out. None is given where a barrier is too low for the theory, or from a molecule that the method binds by under 3kT. They haven't been checked against measurements, and aren't rates of growth or etching.", "tables": [{"of": "From the gas over the saddle. It's for a free site and an ideal gas at 1 Torr, and holds while adsorbed molecules mostly desorb again. None is given where they would mostly fill the site.", "rates": [{"celsius": 100, "log10_per_second": {"r²SCAN+rVV10": -0.8, "HSE06-D3(BJ)": -3.5, "rev-vdW-DF2": -1.0, "RPBE": -9.9}, "spread_in_decades": 2.7}, {"celsius": 200, "log10_per_second": {"r²SCAN+rVV10": -0.5, "HSE06-D3(BJ)": -2.6, "rev-vdW-DF2": -0.7, "RPBE": -7.7}, "spread_in_decades": 2.1}, {"celsius": 300, "log10_per_second": {"r²SCAN+rVV10": -0.3, "HSE06-D3(BJ)": -2.1, "rev-vdW-DF2": -0.5, "RPBE": -6.3}, "spread_in_decades": 1.8}, {"celsius": 400, "log10_per_second": {"r²SCAN+rVV10": -0.1, "HSE06-D3(BJ)": -1.7, "rev-vdW-DF2": -0.3, "RPBE": -5.2}, "spread_in_decades": 1.6}]}, {"of": "From the adsorbed complex over the saddle. The molecule can desorb instead, so this doesn't rank gases by how readily they react.", "rates": [{"celsius": 100, "log10_per_second": {"r²SCAN+rVV10": 2.3, "HSE06-D3(BJ)": 0.6, "rev-vdW-DF2": 2.9, "RPBE": null}, "spread_in_decades": 2.3}, {"celsius": 200, "log10_per_second": {"r²SCAN+rVV10": 4.0, "HSE06-D3(BJ)": 2.6, "rev-vdW-DF2": 4.5, "RPBE": null}, "spread_in_decades": 1.9}, {"celsius": 300, "log10_per_second": {"r²SCAN+rVV10": 5.1, "HSE06-D3(BJ)": 4.0, "rev-vdW-DF2": 5.5, "RPBE": null}, "spread_in_decades": 1.5}, {"celsius": 400, "log10_per_second": {"r²SCAN+rVV10": 5.9, "HSE06-D3(BJ)": 4.9, "rev-vdW-DF2": 6.2, "RPBE": null}, "spread_in_decades": 1.3}]}, {"of": "Backwards from the path's end over the saddle. The molecule can desorb instead, so this doesn't rank gases by how readily they react.", "rates": [{"celsius": 100, "log10_per_second": {"r²SCAN+rVV10": -2.0, "HSE06-D3(BJ)": -3.4, "rev-vdW-DF2": -2.3, "RPBE": -7.4}, "spread_in_decades": 1.4}, {"celsius": 200, "log10_per_second": {"r²SCAN+rVV10": 0.8, "HSE06-D3(BJ)": -0.2, "rev-vdW-DF2": 0.6, "RPBE": -3.4}, "spread_in_decades": 1.0}, {"celsius": 300, "log10_per_second": {"r²SCAN+rVV10": 2.7, "HSE06-D3(BJ)": 1.8, "rev-vdW-DF2": 2.5, "RPBE": -0.8}, "spread_in_decades": 0.9}, {"celsius": 400, "log10_per_second": {"r²SCAN+rVV10": 4.0, "HSE06-D3(BJ)": 3.3, "rev-vdW-DF2": 3.9, "RPBE": null}, "spread_in_decades": 0.7}]}]}, "notes": ["A separate search over sites and conformers found no product of this equation alone that lies more than 0.05 eV below this path's.", "HSE06-D3(BJ)'s exact exchange is on VASP's coarser grid (PRECFOCK = Fast). "], "states": {"about": "All of these are r²SCAN+rVV10's, unless a key names another method. An atom's number is its place in the cell, and a bonded neighbour is any atom within about 1.3 times the sum of the covalent radii, which at a saddle can be a mere contact. Energies count from the surface before the step, with any arriving gas far away. An imaginary wavenumber is from DFT's curvature along a direction that the optimiser's model gave, so its size is roughly a lower limit. Stiff vibrations are the harmonic ones above 1300 cm⁻¹, of the atoms around the reacting bonds alone. A slab's gap and edges are those of the whole thin slab at its k-points, surface states and underside included, so they aren't the material's own. Where a molecule has no bound empty level, its LUMO is a state of its box. The dipole is the whole cell's, and is positive where its positive end is on top. Bader's charges are from VASP's smooth valence density, in basins that critic2 found, and in tests lay up to 0.23 e from those of our DFT code (about 6% of Si's, and 10% of H's). ", "in_order": [{"state": "the surface before the step", "is": "a minimum", "lengths_Å": {"H100–N104": 4.42, "O99–H100": 0.97, "Si101–N104": 1.69}, "stiff_vibrations_per_cm": [1495, 1501, 1558, 2380, 3709], "bonded_neighbours_Å": {"O99": "H100 0.97, Si79 1.63", "H100": "O99 0.97", "Si101": "O92 1.60, N110 1.68, N104 1.69, N107 1.70", "N104": "C103 1.20, Si101 1.69"}, "bader_charges_e": {"O99": -1.53, "H100": 0.73, "Si101": 3.21, "N104": -1.78}, "gap_eV": {"r²SCAN+rVV10": 6.11, "HSE06-D3(BJ)": 7.03}, "band_edges_from_the_vacuum_eV": {"r²SCAN+rVV10": {"highest_filled": -8.15, "lowest_empty": -2.04}, "HSE06-D3(BJ)": {"highest_filled": -8.86, "lowest_empty": -1.83}}, "dipole_e_Å": -0.58}, {"state": "the arriving gas", "is": "a molecule of H₂O", "lengths_Å": {"O111–H112": 0.96}, "stiff_vibrations_per_cm": [1629, 3778, 3882], "bonded_neighbours_Å": {"O111": "H112 0.96, H113 0.96", "H112": "O111 0.96"}, "bader_charges_e": {"O111": -1.25, "H112": 0.62}, "homo_lumo_gap_eV": {"r²SCAN+rVV10": 7.19, "HSE06-D3(BJ)": 7.95}}, {"state": "the adsorbed complex", "is": "a minimum off the path, the lowest that was found with the gas whole, which may lie at another site", "energy_eV": -0.58, "lengths_Å": {"O111–H112": 0.96, "O111–H91": 1.74, "H113–O70": 2.23}, "stiff_vibrations_per_cm": [1491, 1493, 1533, 1636, 2376, 3684, 3706, 3804], "bonded_neighbours_Å": {"O70": "Si79 1.61, Si72 1.65", "H91": "O90 0.98", "O111": "H112 0.96, H113 0.97", "H112": "O111 0.96", "H113": "O111 0.97"}, "bader_charges_e": {"O70": -1.63, "H91": 0.7, "O111": -1.25, "H112": 0.65, "H113": 0.63, "sum over the atoms from the gas": 0.03}, "gap_eV": {"r²SCAN+rVV10": 6.22, "HSE06-D3(BJ)": 7.24}, "dipole_e_Å": -0.33}, {"state": "the path's start", "is": "a minimum", "energy_eV": 0.02, "lengths_Å": {"Si101–O111": 1.78, "H112–O99": 1.61, "H100–N104": 1.82, "O111–H112": 1.0, "O99–H100": 0.99, "Si101–N104": 1.86}}, {"state": "the saddle", "is": "a saddle", "energy_eV": 0.23, "lengths_Å": {"Si101–O111": 1.71, "H112–O99": 1.21, "H100–N104": 1.31, "O111–H112": 1.2, "O99–H100": 1.17, "Si101–N104": 2.0}, "angles_deg": {"H112–O111–Si101": 123, "N104–Si101–O111": 83, "O111–H112–O99": 160, "H100–O99–H112": 85, "O99–H100–N104": 156, "Si101–N104–H100": 113}, "imaginary_wavenumber_per_cm": 985, "stiff_vibrations_per_cm": [1319, 1379, 1442, 1483, 1544, 1879, 2321, 3239], "bonded_neighbours_Å": {"O99": "H100 1.17, H112 1.21, Si79 1.63", "H100": "O99 1.17, N104 1.31", "Si101": "O92 1.65, O111 1.71, N110 1.71, N107 1.82, N104 2.00", "N104": "C103 1.22, H100 1.31, Si101 2.00", "O111": "H113 0.99, H112 1.20, Si101 1.71", "H112": "O111 1.20, O99 1.21"}, "bader_charges_e": {"O99": -1.46, "H100": 0.62, "Si101": 3.21, "N104": -1.62, "O111": -1.47, "H112": 0.68}, "gap_eV": {"r²SCAN+rVV10": 5.47, "HSE06-D3(BJ)": 6.39}, "dipole_e_Å": -0.75}, {"state": "the path's end", "is": "a minimum", "energy_eV": -0.94, "lengths_Å": {"Si101–O111": 1.63, "H112–O99": 0.98, "H100–N104": 1.03, "O111–H112": 1.79, "O99–H100": 1.74, "Si101–N104": 4.9}, "stiff_vibrations_per_cm": [1332, 1446, 1526, 2343, 3183, 3380, 3440], "bonded_neighbours_Å": {"O99": "H112 0.98, Si79 1.63", "H100": "N104 1.03", "Si101": "O92 1.62, O111 1.63, N110 1.68, N107 1.71", "N104": "H100 1.03, C103 1.19", "O111": "H113 0.98, Si101 1.63", "H112": "O99 0.98"}, "bader_charges_e": {"O99": -1.55, "H100": 0.62, "Si101": 3.21, "N104": -1.49, "O111": -1.5, "H112": 0.75}, "gap_eV": {"r²SCAN+rVV10": 5.96, "HSE06-D3(BJ)": 6.92}, "dipole_e_Å": -0.52}, {"state": "the surface after the step", "is": "a minimum", "lengths_Å": {"Si101–O111": 1.62, "H112–O99": 0.97, "O111–H112": 1.88}, "stiff_vibrations_per_cm": [1458, 1532, 3418, 3562], "bonded_neighbours_Å": {"O99": "H112 0.97, Si79 1.61", "Si101": "O111 1.62, O92 1.62, N110 1.68, N107 1.71", "O111": "H113 0.98, Si101 1.62", "H112": "O99 0.97"}, "bader_charges_e": {"O99": -1.55, "Si101": 3.21, "O111": -1.51, "H112": 0.74}, "gap_eV": {"r²SCAN+rVV10": 6.31, "HSE06-D3(BJ)": 7.37}, "band_edges_from_the_vacuum_eV": {"r²SCAN+rVV10": {"highest_filled": -8.06, "lowest_empty": -1.75}, "HSE06-D3(BJ)": {"highest_filled": -8.93, "lowest_empty": -1.56}}, "dipole_e_Å": -0.36}, {"state": "the leaving gas", "is": "a molecule of CHNO", "lengths_Å": {"H100–N104": 1.01}, "stiff_vibrations_per_cm": [1329, 2336, 3649], "bonded_neighbours_Å": {"H100": "N104 1.01", "N104": "H100 1.01, C103 1.21"}, "bader_charges_e": {"H100": 0.53, "N104": -1.45}, "homo_lumo_gap_eV": {"r²SCAN+rVV10": 6.99, "HSE06-D3(BJ)": 7.79}}]}, "structures": {"about": "Positions in Å of the reacting groups and the atoms that hold them, with the vacuum along +z. The slab is periodic in its plane, so two bonded atoms may be printed a cell apart. The minima and saddles are r²SCAN+rVV10's.", "the path's start": "Si79 11.22 6.54 14.87; O92 11.25 0.77 15.74; O99 11.29 5.25 15.86; H100 12.04 4.61 15.89; Si101 11.23 1.78 17.05; O102 14.68 2.37 15.52; C103 13.61 2.61 15.92; N104 12.51 2.91 16.32; N107 9.76 0.96 17.80; N110 12.23 1.43 18.38; O111 10.14 3.17 16.93; H112 10.44 4.03 16.49; H113 9.16 2.98 16.75", "the saddle": "Si79 11.25 6.47 14.89; O92 11.26 0.85 15.73; O99 11.41 5.16 15.85; H100 12.17 4.26 15.82; Si101 11.19 1.93 16.97; O102 14.72 2.26 15.37; C103 13.67 2.64 15.70; N104 12.57 3.04 16.04; N107 9.80 1.11 17.81; N110 12.29 1.76 18.26; O111 10.22 3.33 16.77; H112 10.63 4.35 16.31; H113 9.24 3.15 16.73", "the path's end": "Si79 11.40 6.22 14.92; O92 11.23 0.85 15.76; O99 12.11 5.07 15.82; H100 13.80 4.70 15.93; Si101 10.97 1.68 17.12; O102 16.74 5.37 14.88; C103 15.74 4.98 15.37; N104 14.81 4.48 15.93; N107 9.85 0.79 18.07; N110 12.41 1.89 17.95; O111 10.37 3.16 16.83; H112 11.49 4.40 16.20; H113 9.41 3.20 16.61"}, "notes_on_the_results": {"doubts": ["The path's start lies 0.60 eV above the adsorbed complex. No path up to it was converged, so a higher saddle may lie there. Or a much easier way may start from that complex."]}, "run_times": ["search for the lowest product with the learned potential PET-MAD and D3(BJ), 2 runs (113 to 114 atoms): 693 to 967 s each on 16 vCPUs (AMD EPYC, Intel Xeon).", "first guesses at the step's saddles with the learned potential PET-MAD and D3(BJ), 2 runs (113 to 114 atoms): 768 to 778 s each on 16 vCPUs (AMD EPYC).", "relaxations with a learned potential, and not DFT, 3 runs (109 to 113 atoms): 45 to 58 s each on one shared H100.", "checks of the proposed structures with the learned potential PET-MAD and D3(BJ), 3 runs (113 to 114 atoms): 70 to 1,469 s each on 8 vCPUs (Intel Xeon).", "r²SCAN+rVV10 relaxation in VASP, with the learned potential PET-MAD choosing the steps, 17 runs (101 to 113 atoms): 363 to 1,365 s each on 32 vCPUs (AMD EPYC, Intel Xeon).", "r²SCAN+rVV10 single point in VASP, after a rough start in RPBE, 20 runs (101 to 113 atoms): 233 to 859 s each on 32 vCPUs (AMD EPYC, Intel Xeon).", "r²SCAN+rVV10 relaxation of a molecule in VASP, with the learned potential PET-MAD choosing the steps, 4 runs (3 to 13 atoms): 92 to 3,559 s each on 8 vCPUs (AMD EPYC, Intel Xeon).", "r²SCAN+rVV10 single point of a molecule in VASP, after a rough start in RPBE, 3 runs (3 to 13 atoms): 86 to 254 s each on 8 vCPUs (AMD EPYC, Intel Xeon).", "search for the step's paths with the learned potential PET-MAD and D3(BJ) (113 atoms): 7,598 s on 16 vCPUs (AMD EPYC).", "searches for saddles and their ends with a learned potential, and not DFT, 3 runs (113 atoms): 17 to 182 s each on one shared H100.", "turning groups about their bonds, with no energies: 2 s on 4 vCPUs (AMD EPYC).", "r²SCAN+rVV10 search for saddles and their ends in VASP, with the learned potential PET-MAD choosing the steps, 2 runs (113 atoms): 8,820 to 10,834 s each on 32 vCPUs (AMD EPYC).", "rev-vdW-DF2 single point of a molecule in VASP, after a rough start in RPBE, 2 runs (3 to 4 atoms): 31 to 36 s each on 8 vCPUs (AMD EPYC, Intel Xeon).", "RPBE single point of a molecule in VASP, after a rough start in RPBE, 2 runs (3 to 4 atoms): 17 to 19 s each on 8 vCPUs (AMD EPYC).", "HSE06-D3(BJ) single point of a molecule in VASP, after a rough start in RPBE, 2 runs (3 to 4 atoms): 25 to 31 s each on 8 vCPUs (AMD EPYC).", "rev-vdW-DF2 single point in VASP, after a rough start in RPBE, 5 runs (109 to 113 atoms): 542 to 641 s each on 16 vCPUs (AMD EPYC, Intel Xeon).", "RPBE single point in VASP, after a rough start in RPBE, 5 runs (109 to 113 atoms): 349 to 505 s each on 16 vCPUs (AMD EPYC, Intel Xeon).", "HSE06-D3(BJ) single point in VASP, after a rough start in RPBE, 5 runs (109 to 113 atoms): 352 to 2,202 s each on 32 vCPUs (AMD EPYC, Intel Xeon).", "r²SCAN+rVV10 force constants by finite differences in VASP, 5 runs (109 to 113 atoms): 3,552 to 7,880 s each on 32 vCPUs (AMD EPYC, Intel Xeon).", "r²SCAN+rVV10 force constants by finite differences in VASP, 2 runs (3 to 4 atoms): 363 to 498 s each on 8 vCPUs (AMD EPYC)."]}